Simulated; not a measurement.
{"formula": "NiZnSb", "space_group": "F-43m", "property": "dilute substitutional solute", "of": {"solute": "Si"}, "method": {"name": "r²SCAN supercell, relaxed in a fixed cell and corrected for its strain", "program": "dft", "known_error": "In pure non-magnetic metals, plain r²SCAN missed 22 measured heats of solution by 0.13 eV on average and up to 0.5, 32 changes of volume by 0.6 Å³ and up to 3.8, with transition metals' the worst, and 18 bindings with a vacancy by 0.07 eV and up to 0.2, and all three heats at saturation were 0.3 to 0.7 eV too high; no compound was checked."}, "notes": ["One atom of Si took the place of one of Zn or Sb or Ni in a supercell of 48 atoms that repeats every 10.2 Å, and the atoms were relaxed in the fixed cell. Each of three unlike sites was calculated.", "The values leave out spin–orbit coupling."], "values": {"replaces": "Zn", "heat_of_solution_from_its_element_eV": -0.08, "chemical_potential_of_the_replaced_atom_for_that_heat_from_its_element_eV": -0.22, "heat_of_solution_at_saturation_eV": 0.56, "change_of_volume_Å3_per_solute_atom": -1.3}, "structure": {"cell": {"a": 5.882}, "sites": [["Ni", "4a", 0, 0, 0], ["Zn", "4c", 0.25, 0.25, 0.25], ["Sb", "4d", 0.75, 0.75, 0.75]], "relaxed_in": "r²SCAN", "starting_structure": "a calculated one from the Materials Project"}, "ground_state": {"method": "r²SCAN", "program": "dft", "energy_above_hull_meV_per_atom": 0, "magnetic_order": "none"}, "notes_on_the_results": {"notes": ["Its heat of solution on Zn is −0.08 eV, counted from Si (space group Fd-3m), so dissolving it gives off heat. That is for the growth of the host that favours the solute most, with a chemical potential, counted from the element at 0 K, of −0.22 eV for Zn, in equilibrium with solid NiSb from the Materials Project. The heat would be 0.09 eV on Sb and 1.17 eV on Ni, in the growth that favours each. So those differences needn't be site preferences. The Si prefers the site of Zn to that of Sb by 0.17 eV where the host is grown poorest in Zn, the site of Zn to that of Sb by 0.11 eV where it is poorest in Sb, and the site of Zn to that of Sb by 0.18 eV where it is poorest in Ni. At saturation the heat on Zn is 0.56 eV, with chemical potentials, counted from the elements at 0 K, of −0.55 eV for Si and −0.13 eV for Zn, in equilibrium with solid ZnSb₂ (structure by analogy) and solid Ni₂Si from the Materials Project. That heat depends on how stable solid ZnSb₂ really is, for which only a predicted structure was used. The higher the heat at saturation, the less dissolves.", "With the Si on Zn, relaxing moves the nearest atoms: 4 Ni by 0.17 Å inwards; 6 Sb by 0.05 Å outwards. The Si stays on the site, and as nearest neighbours has 4 Ni at 2.38 Å and 6 Sb at 3.00 Å. By the cell's stress and the host's bulk modulus, each atom of Si would shrink the crystal by 1.3 Å³, or 8% of a mean atom's volume. This state has no moments, and no run started with one on the solute.", "On Sb the Si would change the volume by −9.3 Å³, and has 4 Ni at 2.39 Å and 6 Zn at 2.88 Å. On Ni it would change the volume by +11.0 Å³, and has 4 Sb at 2.63 Å and 4 Zn at 2.72 Å.", "No site between the atoms was calculated. Each cell was relaxed again after the Si had been pushed 0.3 Å off its place, so that no symmetry could hold it. That gained no more than 0.02 eV. A lower form may still have been missed. Zero-point motion and the entropy of vibrations are left out."]}, "run_times": {"this_property": ["Choice of a supercell: 2 s on 16 vCPUs (Intel Xeon).", "r²SCAN single point, 3 runs (3 atoms, 3,456 k-points): 9 to 10 s each on 4 vCPUs (AMD EPYC), summing to 28 s.", "r²SCAN single point, 6 runs (48 atoms): from 17 s (3×3×3 k-mesh, spin-polarised) to 46 s (6×6×6 k-mesh) on 16 vCPUs (AMD EPYC), summing to 3.3 min.", "r²SCAN relaxation in a fixed cell, 9 runs (48 atoms, 3×3×3 k-mesh): from 19 s to 57 s (both of those: 5 steps) on 16 vCPUs (AMD EPYC), summing to 4.8 min.", "Together these used 2.2 vCPU-hours.", "Its runs, timed or not, include those on the perfect crystal, but not any shared ones behind its elements' energies and its competing phases."]}}